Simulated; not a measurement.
{"formula": "C10H24N2NiO6", "space_group": "C2", "property": "magnetic ground state among collinear orders", "method": {"name": "r²SCAN+rVV10", "program": "dft", "known_error": "On insulators without a U in our tests, it told rightly whether a magnet has a net moment or is an antiferromagnet in 124 of 135, missed measured ordered moments by 0.4 μB on average, and gave an order to 9 of 22 that really have none. Its competing phases and elements may have used any of our builds. Put on one zero, their energies agreed within 0.13 meV per atom in nine of ten, but about one magnetic run in fifty ended in another state."}, "notes": ["The moments are spins alone, and a site's is that within a sphere whose radius is about 0.4 of its atom's shortest bond.", "A label such as O2 counts that element's sites, in the structure's order.", "Without a U, the gap in r²SCAN+rVV10 of a compound with moments on an open d shell can be several times too narrow."], "caution": "Some of these results are doubtful; see the notes after them.", "structure": {"cell": {"a": 9.613, "b": 6.346, "c": 12.827, "beta": 110.71}, "sites": [["N", "4c", 0.1583, 0.0007, 0.1587], ["H", "4c", 0.0511, 0.9904, 0.4377], ["H", "4c", 0.036, 0.1303, 0.3159], ["H", "4c", 0.0704, 0.8989, 0.6932], ["H", "4c", 0.0891, 0.3355, 0.901], ["H", "4c", 0.093, 0.3502, 0.6035], ["H", "4c", 0.128, 0.1265, 0.1951], ["H", "4c", 0.1592, 0.6823, 0.3734], ["H", "4c", 0.1687, 0.4378, 0.5039], ["H", "4c", 0.1771, 0.6005, 0.6174], ["H", "4c", 0.2297, 0.2286, -0.0057], ["H", "4c", 0.2407, 0.703, 0.2159], ["H", "4c", 0.2664, 0.0251, 0.1659], ["Ni", "2a", 0, 0.0017, 0], ["C", "4c", -0.0063, 0.6848, 0.8432], ["C", "4c", 0.0379, 0.9716, 0.3501], ["C", "4c", 0.1498, 0.805, 0.218], ["C", "4c", 0.1655, 0.8395, 0.3404], ["C", "4c", 0.1848, 0.4372, 0.5926], ["O", "4c", 0.0135, 0.5136, 0.8016], ["O", "4c", 0.0852, 0.7637, 0.9317], ["O", "4c", 0.125, 0.209, 0.9474]], "relaxed_in": "r²SCAN+rVV10", "starting_structure": "a measured one from the Crystallography Open Database"}, "values": {"magnetic_order": "ferromagnetic", "kind_of_order_is_decided_in_this_method": false, "net_moment_μB_per_formula_unit": 2.0, "magnetisation_T": 0.064, "site_moments_μB": {"Ni": 1.66, "O2": 0.04}, "list_of_orders": [{"order": "spins opposed in all of the Ni–Ni pairs at 5.76 Å and all at 12.41 Å", "energy_meV_per_magnetic_atom": -0.1}, {"order": "spins opposed in all of the Ni–Ni pairs at 5.76 Å and none at 12.41 Å", "energy_meV_per_magnetic_atom": -0.1}, {"order": "spins opposed in half of the Ni–Ni pairs at 5.76 Å and half at 12.41 Å", "energy_meV_per_magnetic_atom": 0.0}, {"order": "spins opposed in none of the Ni–Ni pairs at 5.76 Å and all at 12.41 Å", "energy_meV_per_magnetic_atom": 0.0}, {"order": "parallel spins", "energy_meV_per_magnetic_atom": 0}]}, "ground_state": {"method": "r²SCAN+rVV10", "program": "dft", "energy_above_hull_meV_per_atom": 65}, "notes_on_the_results": {"notes": ["By their coarse meshes of k-points, the list's energies can be several meV off.", "The lowest orders that were compared lie within 1 meV per magnetic atom of each other, so in this method the crystal would order only below about 10 K, if at all, unless other pairs of spins couple more strongly.", "Its volume ends 5% smaller than in the measured structure from which it began. The calculation leaves out thermal and zero-point expansion.", "The magnetic order is undecided, since the lowest states are too close to rank with confidence. One of them has opposed spins and no net moment, and the values are for another.", "No state is clearly lower than this one, of those found from six collinear starts. The list's distances and energies, per Ni, are from rougher runs with fewer k-points, on the structure relaxed from parallel spins. With the full k-points, and relaxed only where that promised a gain, the best other state lies 0.1 meV per Ni lower. That is so slight that parallel spins are shown by convention. The gap depends on the order: in r²SCAN+rVV10 and on the same k-points, another state, with opposed spins and no net moment, has a gap that is 0.06 eV wider. The list leaves out the state without moments, which lies at +1915.", "Removing the spin costs 1.9 eV with no atom moved, so that wasn't relaxed."]}}